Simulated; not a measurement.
{"formula": "Y8ZnAs3Te4", "space_group": "R-3m", "property": "relaxed structure and formation energy", "method": {"name": "r²SCAN+rVV10", "program": "dft"}, "notes": ["A learned potential took the relaxation's first steps, and DFT finished it. No distortion of lower symmetry was looked for, except any that an order of spins or orbitals brings, so the crystal may be unstable against one.", "The values with spin–orbit coupling rest on a further run, with no atom moved. All the others leave it out.", "The hull is built from a list of measured and predicted phases of these elements, in the same method. Most of those were relaxed by a learned potential and then loosely by DFT, which in a few left the potential's cell as it was.", "In our tests the cohesive energies of 22 transition metals missed by 0.4 eV per atom on average, and a compound carries its elements' errors in proportion.", "The states at the Fermi level are averaged over about 0.1 eV.", "A label such as Y1 counts that element's sites, in the structure's order.", "Our list of phases has no other structure of this formula, so none was compared."], "structure": {"cell": {"a": 8.398, "c": 21.068}, "sites": [["Y", "6c", 0, 0, 0.2609], ["Y", "18h", 0.1649, 0.8351, 0.0738], ["Zn", "3a", 0, 0, 0], ["As", "9e", 0.5, 0, 0], ["Te", "3b", 0, 0, 0.5], ["Te", "9d", 0.5, 0, 0.5]], "relaxed_in": "r²SCAN+rVV10", "before_relaxation": {"source": "a calculated one from the Alexandria database", "space_group": "R-3m", "cell": {"a": 8.443, "c": 21.173}, "sites": [["Y", "6c", 0, 0, 0.261], ["Y", "18h", 0.1659, 0.8341, 0.0743], ["Zn", "3a", 0, 0, 0], ["As", "9e", 0.5, 0, 0], ["Te", "3b", 0, 0, 0.5], ["Te", "9d", 0.5, 0, 0.5]]}}, "values": {"formation_energy_eV_per_atom": -1.561, "energy_above_hull_meV_per_atom": 29, "cohesive_energy_eV_per_atom": 5.04, "band_gap_eV": 0.0, "states_at_fermi_level_per_eV_per_atom": 0.22, "unenhanced_sommerfeld_coefficient_mJ_per_K2_per_mol_of_atoms": 0.52, "density_g_per_cm3": 5.85, "volume_Å3_per_atom": 26.81, "magnetic_order": "none", "formation_energy_with_spin_orbit_eV_per_atom": -1.557, "band_gap_with_spin_orbit_eV": 0.0, "states_at_fermi_level_with_spin_orbit_per_eV_per_atom": 0.22, "dimensions_of_bonding": 3, "is_polar": false, "nearest_neighbours_Å": {"Y–As": 2.86, "Y–Zn": 2.86, "Y–Te": 3.11}, "neighbours": {"Y1": "3 As at 2.86 Å and 3 Te at 3.13 Å [YAs₃Te₃ octahedron, angles 84 to 94°]", "Y2": "1 Zn at 2.86 Å, 2 As at 2.89 Å and 3 Te (2 at 3.11 and 1 at 3.13 Å)", "Zn": "6 Y at 2.86 Å [octahedron, angles 87 to 93°]", "As": "6 Y (2 at 2.86 and 4 at 2.89 Å)", "Te1": "6 Y at 3.13 Å", "Te2": "6 Y (4 at 3.11 and 2 at 3.13 Å)"}, "shortest_distances_of_other_pairs_Å": {"Y–Y": 3.93}, "lowest_mixture_of_other_formulas": [{"formula": "Y2AsTe", "space_group": "P6_3/mmc", "share_of_atoms": 0.75, "formation_energy_eV_per_atom": -1.787, "structure_is_by_analogy": true}, {"formula": "Y6ZnTe5", "space_group": "C2/m", "share_of_atoms": 0.15, "formation_energy_eV_per_atom": -1.411, "structure_is_from": "Alexandria"}, {"formula": "YZn", "space_group": "Pm-3m", "share_of_atoms": 0.1, "formation_energy_eV_per_atom": -0.383, "structure_is_from": "the Materials Project"}], "energy_above_that_mixture_meV_per_atom": 29}, "notes_on_the_results": {"notes": ["Through its 3 As and 3 Te, Y1 shares edges with 12 Y, and corners with 6 Y (Y–As/Te–Y 180°). Through its 2 As and 3 Te, Y2 shares edges with 8 Y, and corners with 9 Y (Y–As/Te–Y 84 to 180°). That count leaves out Zn.", "The formation energy is relative to hcp Y (ferromagnetic in r²SCAN+rVV10, unlike the real metal; the moments lower that metal by about 40 meV per Y atom), hcp Zn, grey As and trigonal Te.", "No lower state came from starting with parallel spins."], "on_the_method": {"known_error": "On compounds with a large volume per atom in our tests, it missed measured formation enthalpies by 0.06 eV per atom and volumes by 1.7% on average. Its competing phases and elements may have used any of our builds. Put on one zero, their energies agreed within 0.13 meV per atom in nine of ten, but about one magnetic run in fifty ended in another state."}}, "run_times": {"relaxation_and_ground_state": ["The learned potential PET-MAD, first guess at the structure, which DFT may not use (16 atoms): 10 s on 4 vCPUs (Intel Xeon).", "r²SCAN+rVV10 single point, 2 runs (16 atoms): 11 s (108 k-points, light settings) and 23 s (3×3×3 k-mesh, spin-polarised) on 4 vCPUs (AMD EPYC).", "r²SCAN+rVV10 single point, 3 runs (16 atoms): from 9 s (108 k-points, spin-polarised, light settings) to 16 s (8×8×8 k-mesh) on 16 vCPUs (AMD EPYC), summing to 39 s.", "r²SCAN+rVV10 relaxation (16 atoms, 108 k-points, 5 steps): 20 s on 16 vCPUs (AMD EPYC).", "r²SCAN+rVV10 single point with band energies (16 atoms, 5×5×5 k-mesh, bands at 65 k-points): 19 s on 16 vCPUs (AMD EPYC).", "r²SCAN+rVV10 single point with density of states (16 atoms, 50 k-points, 400-point k-mesh for the density of states): 8 s on 16 vCPUs (AMD EPYC).", "r²SCAN+rVV10+SOC single point with density of states (16 atoms, 50 k-points, 400-point k-mesh for the density of states): 31 s on 16 vCPUs (AMD EPYC).", "Together these used 34 vCPU-minutes."]}}